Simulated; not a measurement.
{"formula": "Mg8V5O16", "space_group": "P1", "property": "relaxed structure and formation energy", "method": {"name": "r²SCAN+U (U = 1 eV on V)", "program": "dft", "known_error": "On oxides and halides with a U in our tests, it missed measured formation enthalpies by 0.03 eV per atom and volumes by 1% on average. Its competing phases and elements may have used any of our builds. Put on one zero, their energies agreed within 0.13 meV per atom in nine of ten, but about one magnetic run in fifty ended in another state."}, "notes": ["A learned potential took the relaxation's first steps, and DFT finished it. No distortion of lower symmetry was looked for, except any that an order of spins or orbitals brings, so the crystal may be unstable against one.", "The hull is built from a list of measured and predicted phases of these elements, in the same method. Most of those were relaxed by a learned potential and then loosely by DFT, which in a few left the potential's cell as it was.", "The energies of the metals with a U, and of O₂, F₂ and Cl₂, each have a shift that is fitted to measured formation enthalpies.", "A label such as Mg1 counts that element's sites, in the structure's order.", "The formation energy is relative to hcp Mg, V's fitted energy and O₂'s fitted energy.", "Its gap is called direct or indirect in the zone of the magnetic cell, which is twice as large as the crystal's primitive cell and folds its bands.", "In our tests on oxides, the gap in r²SCAN with a U missed measured ones by 0.5 eV on average, and was about as often too wide as too narrow.", "r²SCAN+U can choose the wrong magnetic order, or give one to a crystal that really has none."], "caution": "Some of these results are doubtful; see the notes after them.", "values": {"formation_energy_eV_per_atom": -2.784, "energy_above_hull_meV_per_atom": 44, "band_gap_eV": 0.73, "gap_is_direct": true, "least_direct_gap_eV": 0.73, "density_g_per_cm3": 3.98, "volume_Å3_per_atom": 10.14, "magnetic_order": "antiferromagnetic", "kind_of_order_is_decided_in_this_method": false, "net_moment_μB_per_formula_unit": 0.0, "dimensions_of_bonding": 3, "is_polar": true, "nearest_neighbours_Å": {"V–O": 1.91, "Mg–O": 1.96}, "neighbours": {"Mg1, Mg3 and Mg8": "6 O at 2.01 to 2.13 Å [MgO₆ octahedron, angles 81 to 99°]", "Mg2 and Mg6": "6 O at 2.09 to 2.17 Å [MgO₆ octahedron, angles 85 to 95°]", "Mg4 and Mg7": "4 O at 1.96 to 1.98 Å [MgO₄ tetrahedron, angles 102 to 115°]", "Mg5": "6 O (2 at 2.02, 2 at 2.03 and 2 at 2.04 Å) [MgO₆ octahedron]", "V1": "6 O at 1.92 to 1.99 Å [VO₆ octahedron, angles 84 to 97°]", "V2, V3, V4 and V5": "6 O at 1.91 to 2.17 Å [VO₆ octahedron, uneven bonds, angles 81 to 97°]", "O1 and O16": "1 Mg at 1.98 Å and 3 V at 1.96 to 2.07 Å", "O2 and O14": "4 Mg at 2.07 to 2.13 Å and 2 V at 2.14 to 2.17 Å", "O3, O5, O8, O9, O12 and O15": "2 Mg at 1.96 to 2.07 Å and 2 V at 1.91 to 2.05 Å", "O4, O6, O11 and O13": "1 V at 1.99 to 2.02 Å and 4 Mg at 2.02 to 2.17 Å", "O7 and O10": "2 V at 2.01 to 2.14 Å and 3 Mg at 2.03 to 2.14 Å"}, "shortest_distances_of_other_pairs_Å": {"V–V": 2.87, "Mg–V": 2.89, "Mg–Mg": 2.96}, "lowest_mixture_of_other_formulas": [{"formula": "MgV2O4", "space_group": "I4_1/a", "share_of_atoms": 0.483, "formation_energy_eV_per_atom": -2.7, "structure_is_from": "the Materials Project"}, {"formula": "MgO", "space_group": "Fm-3m", "share_of_atoms": 0.345, "formation_energy_eV_per_atom": -3.047, "structure_is_from": "the Materials Project"}, {"formula": "MgVO3", "space_group": "Cmcm", "share_of_atoms": 0.172, "formation_energy_eV_per_atom": -2.749, "structure_is_from": "the Materials Project"}], "energy_above_that_mixture_meV_per_atom": 44}, "structure": {"cell": {"a": 5.954, "b": 5.962, "c": 10.108, "alpha": 73.96, "beta": 73.41, "gamma": 60.03}, "sites": [["Mg", "1a", 0, 0, 0], ["Mg", "1a", 0.0044, 0.4961, -0.0018], ["Mg", "1a", 0.2471, 0.2569, 0.2537], ["Mg", "1a", 0.3092, 0.3134, 0.5718], ["Mg", "1a", 0.4988, 0.5007, 1.0001], ["Mg", "1a", 0.5026, 0.9949, 0.0019], ["Mg", "1a", 0.6827, 0.6863, 0.4312], ["Mg", "1a", 0.7477, 0.7479, 0.747], ["V", "1a", -0.0041, 0.0006, 0.4975], ["V", "1a", 0.2422, 0.7433, 0.2563], ["V", "1a", 0.2612, 0.7476, 0.7459], ["V", "1a", 0.7363, 0.2589, 0.2487], ["V", "1a", 0.7473, 0.2571, 0.7514], ["O", "1a", 0.103, 0.1146, 0.6259], ["O", "1a", 0.128, 0.1206, 0.1256], ["O", "1a", 0.1118, 0.6636, 0.6261], ["O", "1a", 0.1408, 0.6276, 0.1256], ["O", "1a", 0.3324, 0.8933, 0.3754], ["O", "1a", 0.3762, 0.8554, 0.8775], ["O", "1a", 0.3895, 0.3712, 0.8752], ["O", "1a", 0.3649, 0.4, 0.3653], ["O", "1a", 0.6105, 0.6247, 0.6363], ["O", "1a", 0.622, 0.613, 0.127], ["O", "1a", 0.6201, 0.143, 0.1251], ["O", "1a", 0.6634, 0.1128, 0.6239], ["O", "1a", 0.8606, 0.3747, 0.8752], ["O", "1a", 0.8803, 0.8682, 0.8767], ["O", "1a", 0.8808, 0.3408, 0.3732], ["O", "1a", 0.8709, 0.9022, 0.3731]], "relaxed_in": "r²SCAN+U (U = 1 eV on V)", "before_relaxation": {"source": "a calculated one from the Materials Project", "space_group": "P1", "cell": {"a": 6.038, "b": 6.053, "c": 10.296, "alpha": 73.8, "beta": 73.58, "gamma": 60.09}, "sites": [["Mg", "1a", 0, 0, 0], ["Mg", "1a", 0.0016, 0.5005, 0.0002], ["Mg", "1a", 0.2541, 0.253, 0.2521], ["Mg", "1a", 0.3228, 0.3106, 0.5686], ["Mg", "1a", 0.505, 0.4967, 0.9995], ["Mg", "1a", 0.5081, 0.9974, 0.0044], ["Mg", "1a", 0.6885, 0.6893, 0.4243], ["Mg", "1a", 0.7565, 0.7465, 0.7445], ["V", "1a", 0.003, 0.0041, 0.4966], ["V", "1a", 0.251, 0.7445, 0.2489], ["V", "1a", 0.2693, 0.7476, 0.7445], ["V", "1a", 0.7395, 0.2528, 0.2521], ["V", "1a", 0.7552, 0.2541, 0.7482], ["O", "1a", 0.12, 0.1076, 0.6359], ["O", "1a", 0.1274, 0.1293, 0.1187], ["O", "1a", 0.1289, 0.6551, 0.6354], ["O", "1a", 0.1478, 0.6222, 0.1187], ["O", "1a", 0.3447, 0.8857, 0.369], ["O", "1a", 0.3707, 0.8537, 0.8674], ["O", "1a", 0.3885, 0.3855, 0.8681], ["O", "1a", 0.3895, 0.3759, 0.3637], ["O", "1a", 0.6121, 0.6275, 0.6336], ["O", "1a", 0.6151, 0.6257, 0.1207], ["O", "1a", 0.6272, 0.1418, 0.1198], ["O", "1a", 0.6634, 0.1108, 0.6292], ["O", "1a", 0.8594, 0.3806, 0.8742], ["O", "1a", 0.882, 0.8705, 0.8748], ["O", "1a", 0.889, 0.3433, 0.3684], ["O", "1a", 0.8941, 0.8826, 0.3656]]}}, "notes_on_the_results": {"notes": ["Through its 4 to 6 O, each Mg shares edges with 0 to 8 Mg and 0 to 5 V, and corners with 0 to 6 Mg (Mg–O–Mg 116 to 178°) and 0 to 9 V. Through its 6 O, V1 shares edges with 2 Mg and 4 V, and corners with 6 Mg. Through their 6 O, V2 to V5 each share edges with 5 Mg and 3 V, and corners with 6 Mg.", "No other structure of this formula was found to lie lower.", "The magnetic order is undecided, since the lowest states are too close to rank with confidence.", "Occupations of the d shells' natural orbitals, out of 1 for each spin, with U = 1 eV on V: V1, majority 0.99, 0.39, 0.33, 0.26, 0.20 and minority 0.30, 0.29, 0.16, 0.14, 0.11; V3, majority 0.98, 0.97, 0.29, 0.22, 0.15 and minority 0.24, 0.20, 0.11, 0.09, 0.08; V2, majority 0.98, 0.87, 0.29, 0.23, 0.16 and minority 0.25, 0.21, 0.12, 0.09 × 2; V5, majority 0.99, 0.98, 0.28, 0.21, 0.15 and minority 0.23, 0.20, 0.11, 0.08 × 2. Other sites are left out.", "The electrons with a U may settle in several states, and this is the lowest that a search found in this cell."]}, "run_times": {"relaxation_and_ground_state": ["The learned potential PET-OMat, first guess at the structure, which DFT may not use (29 atoms): 15 s on 4 vCPUs (AMD EPYC).", "r²SCAN+U single point, 2 runs (29 atoms, 32 k-points, spin-polarised): 1.7 to 2.0 min each on 4 vCPUs (Intel Xeon).", "r²SCAN+U single point, 48 runs: from 21 s (29 atoms, 75 k-points, light settings) to 3.0 min (58 atoms, 40 k-points, spin-polarised, light settings) on 16 vCPUs (AMD EPYC), summing to 64 min.", "r²SCAN+U search for the lowest filling of the orbitals (29 atoms, 12 k-points, spin-polarised, light settings): 35 min on 4 vCPUs (AMD EPYC 7R43).", "r²SCAN+U search for the lowest filling of the orbitals (58 atoms, 6 k-points, spin-polarised, light settings): 45 s on 16 vCPUs (AMD EPYC).", "r²SCAN+U relaxation, 3 runs (29 atoms, spin-polarised): from 8 s (140 k-points, 2 steps) to 35 s (75 k-points, 27 steps) on one H100 GPU, summing to 57 s.", "r²SCAN+U relaxation, 7 runs (spin-polarised): from 3.2 min (58 atoms, 80 k-points, 2 steps) to 18 min (58 atoms, 80 k-points, 11 steps) on 16 vCPUs (AMD EPYC), summing to 63 min.", "r²SCAN+U single point, 4 runs (spin-polarised, light settings): from 89 s (29 atoms, 75 k-points) to 4.8 min (58 atoms, 40 k-points) on 16 vCPUs (AMD EPYC), summing to 14 min.", "r²SCAN+U single point with band energies, 2 runs (58 atoms, 80 k-points, spin-polarised): 4.0 min (bands at 54 k-points) and 5.4 min (bands at 141 k-points) on 16 vCPUs (AMD EPYC).", "Together these used 43 vCPU-hours and 57 s of an H100."]}}